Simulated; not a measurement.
{"formula": "Fr2TlCoF6", "space_group": "Immm", "property": "band gap", "method": {"name": "HSE06, without phonons or spin–orbit coupling, but for the values that name the coupling", "program": "dft", "known_error": "In our tests on 44 magnetic insulators of 3d metals, HSE06 missed the measured gap, mostly an edge of absorption, by 0.7 eV on average, and was usually too wide."}, "notes": ["Whether the gap is direct is judged in the zone of the magnetic cell, which is twice as large as the crystal's primitive cell and folds its bands.", "Excitations within a partly filled d shell can absorb light far below this gap.", "That is with the moments along c, and is only an estimate, since a magnet's band edges may be other states in the two methods.", "The remaining notes are on the crystal's structure and ground state.", "Nearly all the compounds of Fr from which the hull is built are copies of like elements' compounds, so a missing competing phase is likelier than usual.", "r²SCAN+U can choose the wrong magnetic order, or give one to a crystal that really has none.", "With a U, an order of the d orbitals can distort a crystal far more than it really does."], "values": {"band_gap_eV": 2.83, "gap_type": "indirect, but nearly direct", "least_direct_gap_eV": 2.84, "band_gap_with_spin_orbit_eV": 2.81, "sizes_of_the_largest_moments_within_atomic_spheres_μB": {"Co": 3.2, "F": 0.1}}, "structure": {"cell": {"a": 6.512, "b": 6.545, "c": 9.281}, "sites": [["Fr", "4i", 0, 0, 0.2508], ["Tl", "2b", 0, 0.5, 0.5], ["Co", "2d", 0.5, 0, 0.5], ["F", "4j", 0.5, 0, 0.2891], ["F", "8n", 0.2051, 0.2894, 0]], "relaxed_in": "r²SCAN+U (U = 2.3 eV on Co)", "starting_structure": "a guess, made by putting other elements into another crystal's structure, with its cell estimated from like compounds, by learned potentials and a fit to DFT's volumes"}, "ground_state": {"method": "r²SCAN+U", "program": "dft", "energy_above_hull_meV_per_atom": 17, "band_gap_eV": 1.67, "band_gap_with_spin_orbit_eV": 1.65, "magnetic_order": "antiferromagnetic"}, "notes_on_the_results": {"notes": ["The gap with spin–orbit coupling is HSE06's, less the 0.02 eV that the coupling takes from the gap in r²SCAN+U on this structure.", "The remaining notes are on the crystal's structure and ground state.", "The crystal's structure is within 0.1 Å of space group Fm-3m.", "The crystal's relaxation began in space group Fm-3m with 10 atoms in the primitive cell, and didn't keep that symmetry."]}, "run_times": {"this_property": ["HSE06 single point with band energies (20 atoms, 15 k-points, bands at 3 k-points, spin-polarised): 57 s on 32 vCPUs (Intel Xeon)."]}}